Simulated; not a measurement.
{"formula": "V6O13", "space_group": "Cm", "property": "magnetic moments under pressure", "method": {"name": "r²SCAN+U (U = 1 eV on V), from cells of slightly less and more volume with the shape and atoms relaxed, at 0 K", "program": "dft", "known_error": "In our tests of r²SCAN on three strongly magnetic metals, the net moment's fall with pressure was within 12% of the measured one in two of them, but three times too small in YFe₂, and in 29 crystals whose d ln m/d ln V was 1 or more, another meta-GGA found no magnetic order in half, and typically differed by a factor of two in the rest."}, "notes": ["The remaining notes are on the crystal's structure and ground state.", "r²SCAN+U can choose the wrong magnetic order, or give one to a crystal that really has none.", "A U can give moments to a compound with one d electron that really has none, as it does the metal SrVO₃, and VO₂, whose ions really pair."], "caution": "The crystal's structure or ground state is in some doubt; see the notes after the results.", "structure": {"cell": {"a": 11.941, "b": 3.664, "c": 10.135, "beta": 100.85}, "sites": [["V", "2a", 0, 0, 0], ["V", "2a", 0.0543, 0, 0.3633], ["V", "2a", 0.1259, 0, 0.7256], ["V", "2a", 0.7005, 0, 0.9971], ["V", "2a", 0.7586, 0, 0.3594], ["V", "2a", 0.8266, 0, 0.7231], ["O", "2a", 0.027, 0, 0.1654], ["O", "2a", 0.0899, 0, 0.5598], ["O", "2a", 0.161, 0, 0.9519], ["O", "2a", 0.2324, 0, 0.361], ["O", "2a", 0.2936, 0, 0.747], ["O", "2a", 0.5326, 0, 0.9764], ["O", "2a", 0.5918, 0, 0.3624], ["O", "2a", 0.6654, 0, 0.7705], ["O", "2a", 0.7346, 0, 0.1625], ["O", "2a", 0.7993, 0, 0.5585], ["O", "2a", 0.853, 0, 0.9552], ["O", "2a", 0.9137, 0, 0.3613], ["O", "2a", 0.9739, 0, 0.7686]], "relaxed_in": "r²SCAN+U (U = 1 eV on V)", "starting_structure": "a measured one from the Crystallography Open Database"}, "values": {"log_moment_slope_with_log_volume": -0.06, "hydrostatic_bulk_modulus_GPa": 170}, "ground_state": {"method": "r²SCAN+U", "program": "dft", "energy_above_hull_meV_per_atom": 0, "magnetic_order": "ferromagnetic", "kind_of_order_is_decided_in_this_method": false}, "notes_on_the_results": {"notes": ["With 2% less and more volume (steps of 0.02 in ln V), and the shape and atoms relaxed, in the same magnetic order, the pressure changes by +3.62 and −3.19 GPa, which is a bulk modulus of 170 GPa. Each 1% of volume changes a by 0.36%, b by 0.24% and c by 0.41%, and the angles too.", "The integral of the spin density's size, which is 0.32 μB per atom, changes by +0.05% when squeezed and by −0.20% when stretched, so d ln m/d ln V is −0.06. The net moment doesn't change.", "The remaining notes are on the crystal's structure and ground state.", "The crystal's relaxation began in space group Pc with 38 atoms in the primitive cell, and ended within 0.03 Å of the higher symmetry of space group Cm.", "The magnetic order is undecided, since the lowest states are too close to rank with confidence.", "The crystal comes out as a metal with its U, which suits insulators: a U favours moments, and an order of charges or orbitals that would open a gap can be missed."]}, "run_times": {"this_property": ["r²SCAN+U relaxation in a fixed cell, 9 runs (38 atoms, 210 k-points, spin-polarised): from 3.7 min (2 steps) to 13 min (8 steps) on 16 vCPUs (AMD EPYC), summing to 75 min."]}}